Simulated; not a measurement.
{"formula": "W2Co3Si", "space_group": "P6_3/mmc", "property": "orbital make-up of the electronic states", "method": {"name": "r²SCAN, with Löwdin's projections of the states", "program": "our DFT code", "known_error": "In our tests on 61 crystals, our DFT code and VASP agreed within 0.05 eV on a centre and 1 point on a share nine times in ten, but another choice of orbitals often changes a share by 10 to 60% of itself, and typically moves a centre by 0.1 eV, or by 0.3 for an early metal's d and 0.7 for a metal's p."}, "notes": ["Our DFT code projects the states on free atoms' orbitals, made orthogonal by Löwdin's method, and our own script averages over energy, so counts and shares are approximate.", "A shell's centre is the mean energy of the middle 80% of its filled states, over all its element's atoms, and its marks are the means around their 10% and 90% points. Its count includes its share of the bonds, so a formally empty shell has one too.", "Energies are from the Fermi level, and states are counted down to −12 eV, or −17 for W 5d and Si 3p. A shell may have gaps between its marks, so its centre is a mean and needn't be a level. Weight in a distant band can pull a mark far out, and the centre too.", "Densities of states are of both spins, and are converged to about 5%, except beside narrow peaks and in dips. Those at the Fermi level are averaged over about 0.1 eV, so beside a steep edge they take in its tail.", "The rest of the states lies in shells that aren't named, such as most elements' outer s, or in no orbital, as between the atoms. Most metals' empty p shells aren't projected on, so their neighbours' counts and shares take in part of that weight.", "These states are calculated without spin–orbit coupling, which would split W 5d.", "The remaining notes are on the crystal's structure and ground state.", "r²SCAN puts the magnetic metals Cr, Fe and Co too low in energy beside many of their compounds, so one that has been made can seem unstable, most of all where that element is among its competing phases."], "caution": "The crystal's structure or ground state is in some doubt; see the notes after the results.", "structure": {"cell": {"a": 4.714, "c": 7.373}, "sites": [["W", "4f", "1/3", "2/3", 0.0641], ["Co", "6h", 0.8294, 0.6588, 0.25], ["Si", "2a", 0, 0, 0]], "relaxed_in": "r²SCAN", "starting_structure": "a calculated one, made by putting other elements into a structure from the Materials Project or the Crystallography Open Database and relaxing it with the learned potential PET-OMat"}, "values": {"filled_shells": {"W 5d": {"electrons_per_atom": 5.0, "centre_eV": -3.03, "lower_mark_eV": -5.9, "upper_mark_eV": -0.5}, "Co 3d": {"electrons_per_atom": 7.9, "centre_eV": -2.29, "lower_mark_eV": -4.5, "upper_mark_eV": -0.6}, "Si 3p": {"electrons_per_atom": 3.0, "centre_eV": -4.94, "lower_mark_eV": -7.3, "upper_mark_eV": -1.7}}, "states_at_the_fermi_level_per_eV_per_atom": 0.88, "mean_states_per_eV_per_atom_in_ranges_from_the_fermi_level": {"−1.5 to 0 eV": 1.25, "−0.3 to 0 eV": 0.89, "0 to 0.3 eV": 0.91, "0 to 1.5 eV": 0.7}, "shares_at_the_fermi_level_percent": {"Co 3d": 53, "W 5d": 38, "Si 3p": 2, "the rest": 7}, "states_at_the_fermi_level_per_eV_per_atom_of_its_element": {"W 5d": 1.01, "Co 3d": 0.92, "Si 3p": 0.11}}, "ground_state": {"method": "r²SCAN", "program": "our DFT code", "energy_above_hull_meV_per_atom": 24, "magnetic_order": "ferromagnetic", "kind_of_order_is_decided_in_this_method": false}, "notes_on_the_results": {"notes": ["Within 1.5 eV of the Fermi level the density of states, per eV and atom and averaged over about 0.1 eV, is highest (1.89) at −0.75 eV. It stays above half of that from −1.28 to −0.18 eV. Within 1.5 eV of the Fermi level it is lowest (0.47) at the lower end of that range.", "The remaining notes are on the crystal's structure and ground state.", "Another structure of this formula, one from our own calculations in space group Cmcm, lies 14 meV per atom below the crystal.", "The magnetic order is undecided, since the lowest states are too close to rank with confidence. DFT often gives a metal weak moments that the real one lacks, so this one's may not be real."]}, "run_times": {"this_property": ["Our DFT code, r²SCAN single point with density of states (12 atoms, 405 k-points, 2,304-point k-mesh for the density of states, spin-polarised): 37 s on 16 vCPUs (AMD EPYC)."]}}